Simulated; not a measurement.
{"molecule": "Ge(allyl)2", "what": "The cross section and rate for the ionisation of bis(allyl)germanium by electrons, with its polarisability, in the gas", "formula": "C6H10Ge", "ligands": {"allyl": "allyl"}, "about": "Each species is calculated as one molecule in vacuum, in its lowest form found. Molecules are chosen to fill series, and some have never been made.", "series": ["The ions of M(allyl)2, in the gas", "The ions of GeX2, in the gas"], "method": {"structure": "The lowest form found of the neutral, a singlet, from starts that the learned potential OrbMol-v2 proposed. It was relaxed in ωB97X-D3(BJ), in PySCF.", "cross_section": "The binary-encounter-Bethe (BEB) model of Kim and Rudd (Phys. Rev. A 50, 3954), a formula with no fitted constant, on the binding and kinetic energies of Hartree–Fock orbitals from PySCF 2.15.1. Those are in def2-TZVP. The level with the largest share (96%) of the orbital that ωB97X-D3(BJ)'s ion lacks is moved to ωB97M-V's vertical ionisation energy, as is any that lies above that, and the others keep Hartree–Fock's energies, which are often too deep. The rates depend strongly on those levels, so they're rougher than the peak. It's the total over all the ions that a collision gives, but leaves out excitation followed by autoionisation. Orbitals of like energies are listed together. Atoms beyond Ne have that basis uncontracted, and SBKJC core potentials, after Huo and Kim (Chem. Phys. Lett. 319, 576). Ionisation from those cores is left out.", "on_G₀W₀'s_levels": "The same sum, on ωB97X-D3(BJ)'s orbitals in that basis, with their binding energies from PySCF's G₀W₀ (density-fitted, by analytic continuation), and with no level moved. Each estimates a band of the photoelectron spectrum, without spin–orbit coupling, though beyond about 20 eV a real band often breaks up into satellites. Levels that DFT puts deeper than 40 eV only keep DFT's energies, and are marked so. A level's make-up is Löwdin's, in the free atoms' orbitals.", "dipole_and_polarisability": "ωB97M-V without its VV10 term, in PySCF, with all electrons in x2c-TZVPPall and diffuse functions. The polarisability is the electronic part alone, from the dipole in small static fields."}, "checks_against_measurements": ["On 13 measured peak cross sections of main-group molecules (etchants, CO2 and halides of Si, Ga, Ge and Sn), BEB on Hartree–Fock's levels is off by a mean of 1.54 Å² (20.6%), and it misses the limits that were set beforehand (20% in values, 50% in their differences, and 85% of those with the right sign). Its mean signed error is -9.8%, and its largest is 3.71 Å². Its differences between related molecules are 38% off, and 10 of the 11 that are clearly not zero have the right sign. On those 13, BEB on G₀W₀'s levels is off by 22.7%, and misses the limits too. On 7 more (alcohols, oxides of nitrogen and C2H2), which are too few to judge, the two are off by 12.5% and 20.6%, or 16.1% and 19.5% with a rough value for SiMe4.", "The rates, and the cross sections away from the peak, aren't checked.", "On 240 measured photoelectron bands up to 20 eV, of 50 small closed-shell molecules with no metal (matched in order), G₀W₀ is off by a mean of 0.24 eV (1.6%) and at most 1.0 eV, which passes the limit of 3% that was set beforehand. On 58 measured first bands of closed shells, many with heavy atoms, G₀W₀ is off by a mean of 0.15 eV (1.3%) and at most 0.5 eV, which passes the limit of 3% that was set beforehand. Radicals' aren't checked.", "On 16 measured polarisabilities (of hydrides, halides, three metallocenes and OsO4), ωB97M-V is off by a mean of 0.31 Å³ (3.6%), which passes the limit of 6% that was set beforehand, as do its trends. It had no case like this one, so this counts as unchecked."], "vertical_ionisation_energy_eV": {"ωB97M-V": 7.91, "PBE0-D3(BJ)": 7.74, "r²SCAN-D4": 7.68, "B2GP-PLYP-D3(BJ)": 7.88, "CCSD(T)": 8.02}, "Hartree–Fock_orbitals_[binding_eV,kinetic_eV,electrons]": [[8.0, 21.5, 2, "moved to the ionisation energy"], [9.3, 24.5, 2], [9.8, 24.7, 2], [11.8, 27.6, 2], [13.3, 30.1, 2], [14.4, 29.5, 4], [14.8, 32.3, 2], [15.8, 31.4, 2], [16.4, 31.1, 2], [16.9, 24.1, 2], [17.4, 23.9, 2], [18.5, 24.5, 2], [20.4, 32.1, 2], [21.1, 32.0, 2], [25.1, 36.9, 4], [28.7, 39.3, 2], [30.4, 36.3, 2], [305.8, 435.9, 12]], "BEB_cross_section_Å²": {"8 eV": 0.026, "10 eV": 0.79, "12 eV": 2.05, "15 eV": 4.1, "20 eV": 7.99, "30 eV": 13.7, "50 eV": 18.0, "70 eV": 18.7, "100 eV": 17.8, "200 eV": 13.7, "500 eV": 7.89, "1000 eV": 4.74}, "its_peak": {"eV": 68, "Å²": 18.7}, "BEB_rate_coefficient_for_Maxwellian_electrons_m³_per_s": {"kT = 2 eV": {"value": 1e-15, "with_the_methods'_highest_and_lowest_ionisation_energies": [9.9e-16, 1.1e-15]}, "kT = 3 eV": {"value": 6.3e-15, "with_the_methods'_highest_and_lowest_ionisation_energies": [6.1e-15, 6.6e-15]}, "kT = 5 eV": {"value": 3.2e-14, "with_the_methods'_highest_and_lowest_ionisation_energies": [3.2e-14, 3.4e-14]}, "kT = 10 eV": {"value": 1.5e-13, "with_the_methods'_highest_and_lowest_ionisation_energies": [1.4e-13, 1.5e-13]}}, "on_G₀W₀'s_levels": {"G₀W₀_levels_[binding_eV,kinetic_eV,electrons,make-up]": [[8.0, 23.6, 2, "46% C 2p, 33% Ge 4p"], [9.1, 25.7, 2, "72% C 2p, 22% Ge 4p"], [9.7, 26.2, 2, "69% C 2p"], [11.2, 29.2, 2, "81% C 2p"], [12.4, 30.4, 2, "56% C 2p, 41% H 1s"], [13.3, 30.1, 4, "60% C 2p, 34% H 1s"], [13.5, 33.1, 2, "67% C 2p, 30% H 1s"], [14.5, 31.7, 2, "72% C 2p, 23% H 1s"], [14.9, 31.3, 2, "70% C 2p, 25% H 1s"], [15.5, 26.9, 2, "65% C 2p, 24% H 1s"], [15.7, 24.0, 2, "65% C 2p"], [16.7, 23.4, 2, "57% C 2p, 21% H 1s"], [18.3, 32.6, 2, "37% C 2p, 31% H 1s"], [18.8, 32.2, 2, "37% C 2p, 32% H 1s"], [21.8, 37.7, 4, "48% C 2s, 24% C 2p"], [24.6, 39.9, 2, "68% C 2s"], [25.8, 36.4, 2, "62% C 2s"], [279.7, 435.5, 12, "99% C 1s", "DFT's"]], "BEB_cross_section_Å²": {"10 eV": 0.742, "12 eV": 2.04, "15 eV": 4.45, "20 eV": 9.07, "30 eV": 15.4, "50 eV": 20.0, "70 eV": 20.6, "100 eV": 19.6, "200 eV": 15.0, "500 eV": 8.58, "1000 eV": 5.15}, "its_peak": {"eV": 66, "Å²": 20.6}, "BEB_rate_coefficient_for_Maxwellian_electrons_m³_per_s": {"kT = 2 eV": 1e-15, "kT = 3 eV": 6.6e-15, "kT = 5 eV": 3.6e-14, "kT = 10 eV": 1.6e-13}, "agreement": "Its first level, at 8.03 eV, is 2% above ωB97M-V's vertical ionisation energy. Its peak is 11% above that on Hartree–Fock's levels, and its rate at kT = 3 eV is 6% above theirs."}, "in_ωB97M-V": {"dipole_moment_D": 0.7, "mean_polarisability_Å³": 16.3}, "atoms_in_ωB97X-D3(BJ)_Å": "Ge 0.000 0.000 0.000; C 1.186 -1.499 -0.699; C 2.554 -1.048 -1.085; C 3.062 -1.034 -2.324; H 0.680 -2.016 -1.531; H 1.245 -2.208 0.144; H 3.178 -0.660 -0.268; H 2.495 -1.421 -3.178; H 4.067 -0.652 -2.525; C -1.227 0.490 -1.732; C 0.100 0.924 -1.976; C 0.774 1.738 -1.029; H -1.649 -0.295 -2.366; H -1.953 1.183 -1.296; H 0.721 0.338 -2.660; H 0.235 2.551 -0.533; H 1.851 1.883 -1.148", "run_times": ["ωB97X-D3(BJ) relaxations of a neutral species, with its vibrations, and its single points in four functionals and with spin–orbit coupling, and its ions at that structure, its Hartree–Fock orbitals and its dipole in small fields, in PySCF (17 atoms): 490 s on 8 vCPUs (AMD EPYC).", "ωB97X-D3(BJ) single points of a neutral and its cation, with the neutral's Hartree–Fock orbitals and G0W0 levels, in PySCF (17 atoms): 58 s on 8 vCPUs (AMD EPYC)."]}